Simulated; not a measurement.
{"formula": "Ag3P11", "space_group": "Cm", "property": "quasiparticle band gap", "method": {"name": "G₀W₀ from r²SCAN with the DFT code's correction for the incomplete basis, without phonons or spin–orbit coupling, but for the values that name the coupling", "program": "The DFT code, with the basis correction from", "known_error": "In our tests on 29 compounds of Ag, G₀W₀ from r²SCAN with the basis correction and the self-energy's diagonal alone missed 16 measured band gaps by 0.2 eV on average (by 7% in the median) and by 0.4 at worst, and was too wide in 4 and too narrow in 12. It lay from 0.27 eV below to 0.70 eV above the 13 measured optical gaps, which excitons can lower, and differed from them by 9% in the median. Spin–orbit coupling was included in those tests."}, "notes": ["For the gap with spin–orbit coupling, each band edge is moved as the coupling moves it in r²SCAN.", "Coordinates of k are in the reciprocal axes of the conventional cell."], "structure": {"cell": {"a": 13.049, "b": 7.587, "c": 6.637, "beta": 118.92}, "sites": [["Ag", "2a", 0, 0, 0], ["Ag", "2a", 0.2921, 0, 0.0269], ["Ag", "2a", 0.589, 0, 0.7982], ["P", "2a", 0.0832, 0, 0.7245], ["P", "2a", 0.4917, 0, 0.0485], ["P", "2a", 0.8104, 0, 0.0399], ["P", "4b", 0.0209, 0.2443, 0.5272], ["P", "4b", 0.0802, 0.2713, 0.2622], ["P", "4b", 0.2627, 0.3507, 0.498], ["P", "4b", 0.3333, 0.2775, 0.2676]], "relaxed_in": "r²SCAN", "starting_structure": "a measured one from the Crystallography Open Database"}, "values": {"band_gap_eV": 1.57, "gap_type": "indirect", "valence_top_at": "Γ", "conduction_bottom_at": "near k = (0.36, 0.28, −0.35)", "least_direct_gap_eV": 1.97, "least_direct_gap_at": "Γ", "numerical_error_eV": 0.25, "quasiparticle_weight_at_valence_top": 0.77, "quasiparticle_weight_at_conduction_bottom": 0.78, "gap_between_the_same_states_in_r²SCAN_eV": 0.97, "gap_between_the_same_states_with_bare_exchange_eV": 6.2, "band_gap_with_spin_orbit_eV": 1.56, "least_direct_gap_with_spin_orbit_eV": 1.96}, "ground_state": {"method": "r²SCAN", "program": "dft", "energy_above_hull_meV_per_atom": 0, "band_gap_eV": 0.97, "magnetic_order": "none"}, "notes_on_the_results": {"notes": ["On 48 k-points, with the screening and the empty bands cut off at 100 eV, G₀W₀'s gap is an unconverged 1.36 eV between the final edge states. Extrapolating the mesh, from 27 and 48 points, changes that by +0.02 eV. The DFT code's own correction for the incomplete basis, taken from two further runs on that finer mesh, one without it and one with it and with the program's own choice of bands and screening cutoff, changes it by +0.18 eV. An edge lies between the mesh's points, where the correction is interpolated. The numerical error is about ±0.25 eV, mostly from the basis. The basis's share of that error isn't measured for this crystal, but is taken as 40% of the correction, and at least 0.25 eV.", "The compact d levels of Ag converge very slowly with the basis in GW, so where they form a band edge, the gap rests on the DFT code's correction for that basis, and may be off by a few tenths of an eV.", "Spin–orbit coupling changes r²SCAN's gap by under 0.02 eV.", "As is usual, this G₀W₀ takes only the self-energy's diagonal, and linearises the quasiparticle equation. The weights Z are from the runs without the basis correction.", "The DFT code gives the quasiparticle levels and their correction for the basis, and our own scripts extrapolate them in k-points and interpolate them onto a denser mesh of k-points."]}, "run_times": {"this_property": ["G₀W₀@r²SCAN quasiparticle energies with their ground state, 2 runs (14 atoms, 709 bands, 100 eV screening cutoff): 44 s (3×3×3 k-mesh) and 92 s (48 k-points) on 16 vCPUs (AMD EPYC).", "r²SCAN single point with band energies, 2 runs (14 atoms, 75 k-points): 19 s (bands at 2 k-points) and 25 s (bands at 18 k-points) on 4 vCPUs (AMD EPYC).", "G₀W₀@r²SCAN quasiparticle energies without the basis correction, with their ground state (14 atoms, 48 k-points, 709 bands, 100 eV screening cutoff): 10 min on 4 vCPUs (Intel Xeon).", "G₀W₀@r²SCAN quasiparticle energies with the basis correction, with their ground state (14 atoms, 48 k-points, 418 bands, 100 eV screening cutoff): 9.7 min on 4 vCPUs (Intel Xeon).", "r²SCAN+SOC single point with band energies (14 atoms, 48 k-points, with a search for the band edges over many further k-points): 36 s on 16 vCPUs (AMD EPYC).", "Together these used 2.1 vCPU-hours."]}}